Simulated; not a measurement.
{"formula": "C14H8Cl2N2O", "space_group": "P-1", "property": "effective masses", "method": {"name": "r²SCAN+rVV10 without spin–orbit coupling or phonons, as the bare bands' conductivity masses, averaged over each edge's carriers at 300 K", "program": "The DFT code and BoltzTraP2 26.3.1"}, "notes": ["A carrier's mass is the harmonic mean over directions.", "The distance to the next band is the least at one k-point, among the states within 0.1 eV of the edge.", "A density-of-states mass gives the effective density of states at 300 K, and can lie under the conductivity mass where a band isn't parabolic.", "Values are capped at 50 mₑ. A heavier mass is only rough, and the interpolation's noise can make it far too light.", "Coordinates of k are in the reciprocal axes of the conventional cell.", "The remaining notes are on the crystal's structure and ground state.", "In a crystal of molecules, the gap in r²SCAN+rVV10 was typically 35 to 45% narrower than by G₀W₀ in our tests."], "values": {"electron_mass_mₑ": 4.4, "electron_masses_by_direction_mₑ": {"at 7° from c": 2.5, "at 9° from the normal to the bc plane": 4.8, "at 5° from the normal to the ac plane": 15}, "electron_density_of_states_mass_mₑ": 3.6, "effective_density_of_conduction_states_at_300_K_per_cm3": 1.7e+20, "conduction_bottom_at": "zone-boundary point k = (−0.5, 0.5, 0.5)", "distance_to_the_next_conduction_band_eV": 0.05, "hole_mass_mₑ": 3.4, "hole_masses_by_direction_mₑ": {"along a": 1.2, "at 22° from b": 34, "at 11° from [111]": "over 50"}, "hole_density_of_states_mass_mₑ": 5.3, "effective_density_of_valence_states_at_300_K_per_cm3": 3.1e+20, "valence_top_at": "zone-boundary point k = (0, 0.5, 0)", "distance_to_the_next_valence_band_eV": 0.0}, "structure": {"cell": {"a": 3.742, "b": 10.885, "c": 14.518, "alpha": 99.04, "beta": 91.76, "gamma": 99.21}, "sites": [["C", "2i", 0.0084, 0.3176, 0.1904], ["C", "2i", 0.0338, 0.8294, 0.6976], ["C", "2i", 0.0745, 0.7096, 0.7163], ["C", "2i", 0.1078, 0.8667, 0.6125], ["C", "2i", 0.1751, 0.2866, 0.0535], ["C", "2i", 0.1896, 0.6262, 0.6438], ["C", "2i", 0.2241, 0.7815, 0.5431], ["C", "2i", 0.2628, 0.6613, 0.5575], ["C", "2i", 0.3066, 0.2392, 0.9643], ["C", "2i", 0.3484, 0.1125, 0.9468], ["C", "2i", 0.3957, 0.3167, 0.8974], ["C", "2i", 0.4258, 0.859, 0.2026], ["C", "2i", 0.4815, 0.0635, 0.8635], ["C", "2i", 0.4681, 0.7328, 0.1857], ["H", "2i", 0.0574, 0.1061, 0.2471], ["H", "2i", 0.0755, 0.9599, 0.5999], ["H", "2i", 0.2746, 0.0541, 0.9992], ["H", "2i", 0.3128, 0.8968, 0.2668], ["H", "2i", 0.361, 0.4146, 0.9102], ["H", "2i", 0.3541, 0.5963, 0.5025], ["H", "2i", 0.3875, 0.6716, 0.2361], ["H", "2i", 0.5169, 0.9654, 0.8512], ["O", "2i", 0.0901, 0.4029, 0.0686], ["N", "2i", 0.0214, 0.5763, 0.8398], ["N", "2i", 0.1289, 0.2296, 0.1259], ["Cl", "2i", 0.2523, 0.4759, 0.6568], ["Cl", "2i", 0.3315, 0.8257, 0.4365]], "relaxed_in": "r²SCAN+rVV10", "starting_structure": "a measured one from the Crystallography Open Database"}, "ground_state": {"method": "r²SCAN+rVV10", "program": "dft", "energy_above_hull_meV_per_atom": 368, "magnetic_order": "none"}, "notes_on_the_results": {"notes": ["Holes, whose edge lies at the zone-boundary point k = (0, 0.5, 0): 1.21 mₑ along a, 34.2 at 22° from b and 77 at 11° from [111], with a harmonic mean of 3.44. Their density-of-states mass, with all bands and valleys, is 5.31 mₑ. At the edge's own wavevector, the next band lies 0.07 eV lower. Among the states within 0.1 eV of the edge, that vertical distance falls to zero."], "on_the_method": {"known_error": "We have no test on crystals of molecules or on bands as narrow as its electrons' and holes', whose masses depend strongly on the functional, and whose real carriers often hop as small polarons."}}, "run_times": {"this_property": ["r²SCAN+rVV10 single point with band energies, 5 runs (54 atoms, 20 k-points): from 37 s (bands at 50 k-points) to 1.7 min (bands at 320 k-points) on 16 vCPUs (Intel Xeon), summing to 5.3 min.", "BoltzTraP2, band interpolation and Boltzmann transport (54 atoms, 9 bands, 563 irreducible k-points): 5 s on 4 vCPUs (AMD EPYC).", "Together these used 86 vCPU-minutes."]}}